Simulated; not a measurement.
{"formula": "Ag2CdSiTeS3", "space_group": "Cm", "property": "elastic stiffness", "method": {"name": "r²SCAN, from the stresses under strains of about 1% with the atoms relaxed, at 0 K", "program": "dft", "known_error": "In our tests of r²SCAN on semiconductors and insulators without moments, the bulk modulus was typically 6% from the measured one (167 crystals), and the shear modulus 4%, mostly too high (57)."}, "notes": ["The constants are the independent ones, in Voigt's notation, with x along a and y in the plane of a and b.", "The first three moduli are a polycrystal's, as Hill's means of Reuss's and Voigt's bounds, and they give the sound speeds and the Debye temperature. The hydrostatic bulk modulus is a single crystal's, in the limit of zero pressure. The minimum conductivity is Cahill's estimate of what vibrations alone would carry in the same solid fully disordered, at high temperature, and isn't the crystal's.", "An elastically stable crystal can still have unstable vibrations.", "The values leave out spin–orbit coupling.", "The remaining notes are on the crystal's structure and ground state.", "r²SCAN puts Cu's and Ag's filled d levels too high, so such a compound's gap is typically 0.6 to 1.1 eV too narrow, and can close."], "structure": {"cell": {"a": 8.236, "b": 7.94, "c": 7.135, "beta": 123.92}, "sites": [["Ag", "4b", 0, 0.2085, 0], ["Cd", "2a", 0.4714, 0, 0.4702], ["Si", "2a", 0.9532, 0, 0.4617], ["Te", "2a", 0.3198, 0, 0.7367], ["S", "2a", 0.8454, 0, 0.6725], ["S", "4b", 0.3625, 0.2832, 0.2453]], "relaxed_in": "r²SCAN", "starting_structure": "a calculated one from the Open Quantum Materials Database"}, "values": {"bulk_modulus_GPa": 52.2, "shear_modulus_GPa": 16.2, "young_modulus_GPa": 44.1, "poisson_ratio": 0.36, "elastically_stable": true, "elastic_constants_GPa": {"C11": 87.4, "C12": 32.1, "C13": 45.7, "C22": 74.9, "C23": 43.2, "C33": 67.0, "C44": 22.6, "C55": 17.5, "C66": 10.1, "C15": 0.3, "C25": 0.5, "C35": 2.1, "C46": -0.7}, "density_g_per_cm3": 4.98, "hydrostatic_bulk_modulus_GPa": 52.1, "bulk_modulus_bounds_GPa": [52.1, 52.4], "shear_modulus_bounds_GPa": [15.2, 17.3], "universal_anisotropy_index": 0.69, "bulk_over_shear_modulus": 3.22, "young_moduli_along_x_y_z_GPa": [56.0, 46.9, 31.9], "linear_compressibilities_along_x_y_z_per_TPa": [5.29, 7.23, 6.69], "longitudinal_sound_speed_km_per_s": 3.85, "transverse_sound_speed_km_per_s": 1.81, "mean_sound_speed_km_per_s": 2.03, "debye_temperature_K": 209, "minimum_lattice_thermal_conductivity_W_per_m_K": 0.5}, "ground_state": {"method": "r²SCAN", "program": "dft", "energy_above_hull_meV_per_atom": 72, "magnetic_order": "none"}, "run_times": {"this_property": ["r²SCAN relaxation in a fixed cell for the elastic constants, 9 runs (8 atoms, 245 k-points): from 20 s (4 steps) to 44 s (6 steps) on 16 vCPUs (AMD EPYC), summing to 5.2 min.", "r²SCAN single point for the elastic constants (8 atoms, 245 k-points): 28 s on 4 vCPUs (AMD EPYC).", "Together these used 86 vCPU-minutes."]}}